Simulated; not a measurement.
{"material": "amorphous Si₇₂Y₂₈ oxynitride with 60% N", "family": "silicate glasses and oxynitrides", "design": {"base": "Si", "second": "Y", "second_percent": 28, "third": null, "third_percent": 0, "fourth": null, "fourth_percent": 0, "nitrogen": 60}, "nominal_atomic_percent": {"N": 35.32, "O": 23.54, "Si": 29.62, "Y": 11.52}, "method": "One cell of this glass, which learned potentials quenched from the melt and DFT then relaxed. One cell's values scatter about the glass's. Springs kept the hot anions from pairing. So fast a quench leaves more disorder than a real glass has, and the composition may really crystallise or unmix. VASP then calculated the cells in r²SCAN+rVV10 at one k-point, without spin. A cell counts as relaxed if no force is over 0.15 eV/Å. A learned potential proposes how the ions follow a strain or a field, and directions in which it slides are pinned. That can leave one cell's modulus a fifth too high. The moduli are Voigt's averages, an upper bound. Neighbours are counted within 1.32 times the cation's usual distance to its three nearest anions, and their means are over the cations. The mean bond length averages each kind of bond's median. The formation energy is from the elements' crystals and molecules, whose runs had their own cutoff and k-meshes, with no correction. The electrons' responses are plain r²SCAN's. The spectrum is of independent electrons on a finer mesh, with the empty bands raised by HSE06's shift. Tauc's line is fitted where α is 30,000 to 200,000 per cm, and no gap is given where it ends well below the cells' lowest transitions. The index is at 633 nm, from ε∞ in a finite field, with that spectrum's dispersion.", "check_against_measurements": {"summary": "Against measurements on dense films and bulk glasses of oxides and oxynitrides, this method's mean error, and its root-mean-square error in a change, were: density 1% low and 5% (45 cases); Young's modulus 18% low and 21% (29 cases); index 1% high and 3% (34 cases); dielectric constant κ 3% low and 37% (76 cases); Tauc gap 13% low and 23% (31 cases, and 1 with no value). Over amorphous materials of all sorts, they were 1% high and 2% for 50 bond lengths, and 1% high and 13% for 53 coordination numbers. No formation energy or thermal conductivity was compared.", "properties": {"density": {"bar": "met", "least_change_taken_as_resolved": "12%"}, "Young's modulus": {"bar": "missed, with an error in a change of 21% (23% among films), against a bar of 11% and 64% for predicting no change", "least_change_taken_as_resolved": "26%"}, "refractive index": {"bar": "missed, with an error in a change of 4.1% among films, against a bar of 3.5% and 19% for predicting no change", "least_change_taken_as_resolved": "7%"}, "dielectric constant κ": {"bar": "missed, with an error in a change of 37% (45% among films), against a bar of 15% and 90% for predicting no change", "least_change_taken_as_resolved": "57%"}, "Tauc gap": {"bar": "missed, with an error in a change of 23%, against a bar of 9% and 39% for predicting no change", "least_change_taken_as_resolved": "26%"}, "mean bond length": {"bar": "missed, with an error in a change of 2.7% among films, against a bar of 2% and 22% for predicting no change", "least_change_taken_as_resolved": "4%"}, "mean coordination number": {"bar": "missed, with an error in a change of 13% (15% among films), against a bar of 10% and 69% for predicting no change", "least_change_taken_as_resolved": "17%"}}}, "atoms_in_the_cell": {"N": 35, "O": 24, "Si": 30, "Y": 11}, "density_g_per_cm3": 3.522, "youngs_modulus_gpa": 159.366, "mean_coordination": 4.707, "mean_bond_length_angstrom": 1.96, "formation_energy_ev_per_atom": -2.056, "static_dielectric_constant": 10.884, "refractive_index": 1.938, "tauc_gap_ev": 4.302, "bulk_modulus_gpa": 109.304, "shear_modulus_gpa": 63.392, "electronic_dielectric_constant": 3.648, "hse06_gap_between_levels_at_gamma_ev": 4.239, "failures": [], "structure_from_the_learned_potential": {"cubic_cell_side_angstrom": 10.848, "positions_angstrom": {"N": [[1.187, 5.036, 10.219], [4.338, 7.54, 6.453], [10.17, 3.884, 8.17], [6.538, 5.913, 5.851], [10.237, 6.759, 3.144], [10.576, 2.364, 5.812], [3.783, 1.113, 0.556], [6.575, 7.271, 8.379], [0.689, 9.124, 8.969], [7.449, 3.676, 0.803], [0.333, 10.711, 5.151], [8.802, 0.55, 4.235], [2.567, 9.376, 5.93], [10.539, 5.309, 5.74], [8.513, 6.566, 1.315], [1.93, 6.137, 4.084], [0.28, 6.567, 8.274], [4.978, 9.923, 4.554], [4.738, 5.045, 7.607], [2.513, 6.776, 1.533], [3.926, 2.629, 6.659], [4.771, 9.784, 1.725], [6.732, 8.242, 2.788], [0.117, 7.383, 0.342], [8.303, 1.854, 9.371], [2.016, 2.688, 0.349], [8.685, 1.322, 1.65], [3.956, 7.844, 3.626], [1.902, 3.984, 7.755], [10.086, 2.958, 10.781], [0.1, 7.809, 5.561], [0.668, 4.666, 1.786], [8.828, 0.335, 6.918], [4.498, 3.88, 1.009], [6.701, 8.311, 0.095]], "O": [[7.921, 5.446, 3.909], [7.209, 8.603, 5.913], [9.445, 9.114, 1.971], [0.106, 1.234, 8.72], [8.074, 3.16, 3.773], [4.162, 4.961, 4.983], [6.087, 3.308, 5.331], [7.56, 9.889, 8.934], [6.446, 1.004, 3.224], [4.031, 6.888, 9.421], [5.865, 6.05, 1.304], [4.132, 3.025, 9.264], [9.036, 7.911, 9.465], [3.719, 2.742, 3.92], [6.448, 1.025, 7.56], [8.263, 3.882, 6.332], [6.055, 4.977, 9.786], [4.067, 9.549, 10.007], [6.209, 0.4, 10.772], [1.407, 8.843, 3.481], [8.769, 6.927, 6.853], [1.859, 0.818, 2.439], [2.314, 0.2, 8.378], [1.086, 0.098, 0.06]], "Si": [[5.206, 8.912, 3.145], [6.013, 4.519, 0.574], [3.937, 8.655, 5.243], [1.078, 9.204, 5.179], [7.977, 1.638, 3.206], [3.525, 3.786, 7.873], [2.089, 1.081, 0.862], [7.873, 0.498, 8.273], [0.697, 3.724, 0.366], [1.141, 6.082, 0.753], [4.835, 5.987, 6.103], [9.932, 2.487, 9.125], [7.169, 7.214, 6.787], [4.761, 10.623, 0.172], [2.373, 7.454, 3.132], [10.659, 7.79, 9.503], [0.977, 10.736, 9.256], [3.724, 2.797, 0.008], [4.429, 3.35, 5.242], [7.47, 8.338, 9.443], [7.355, 4.404, 5.023], [5.33, 6.129, 8.833], [8.422, 2.397, 0.309], [9.964, 3.802, 6.416], [0.35, 6.37, 4.487], [7.033, 7.241, 1.368], [9.826, 0.816, 5.646], [0.744, 4.903, 8.582], [9.854, 7.532, 1.658], [10.37, 6.735, 6.757]], "Y": [[4.285, 7.755, 0.506], [6.943, 10.759, 5.551], [7.361, 10.198, 1.395], [6.383, 3.142, 7.859], [10.659, 10.769, 2.873], [1.709, 1.67, 6.783], [4.201, 0.763, 3.076], [2.931, 8.765, 8.134], [8.332, 7.525, 4.218], [2.856, 4.575, 2.749], [9.145, 4.657, 2.278]]}}, "structure_relaxed_by_dft": {"cubic_cell_side_angstrom": 10.831, "positions_angstrom": {"N": [[1.191, 5.017, 10.198], [4.338, 7.532, 6.425], [10.149, 3.882, 8.164], [6.533, 5.891, 5.851], [10.239, 6.734, 3.136], [10.574, 2.367, 5.796], [3.774, 1.102, 0.525], [6.561, 7.251, 8.367], [0.676, 9.107, 8.933], [7.418, 3.658, 0.837], [0.344, 10.711, 5.177], [8.795, 0.545, 4.233], [2.573, 9.385, 5.923], [10.511, 5.313, 5.741], [8.505, 6.548, 1.313], [1.947, 6.133, 4.097], [0.276, 6.559, 8.266], [4.968, 9.928, 4.536], [4.719, 5.037, 7.589], [2.505, 6.772, 1.53], [3.933, 2.614, 6.652], [4.793, 9.783, 1.704], [6.72, 8.224, 2.791], [0.119, 7.366, 0.335], [8.284, 1.844, 9.37], [1.996, 2.666, 0.35], [8.697, 1.312, 1.655], [3.947, 7.851, 3.605], [1.889, 3.992, 7.709], [10.058, 2.964, 10.769], [0.107, 7.803, 5.551], [0.67, 4.663, 1.784], [8.803, 0.379, 6.919], [4.472, 3.872, 1.018], [6.69, 8.289, 0.101]], "O": [[7.908, 5.455, 3.902], [7.172, 8.614, 5.895], [9.432, 9.09, 1.992], [0.106, 1.237, 8.717], [8.082, 3.156, 3.782], [4.164, 4.945, 4.958], [6.082, 3.297, 5.31], [7.529, 9.863, 8.904], [6.445, 1.016, 3.201], [4.021, 6.88, 9.417], [5.852, 6.034, 1.316], [4.108, 3.026, 9.248], [9.017, 7.906, 9.459], [3.694, 2.717, 3.924], [6.408, 1.024, 7.56], [8.254, 3.86, 6.333], [6.036, 4.956, 9.777], [4.081, 9.531, 9.979], [6.222, 0.418, 10.751], [1.397, 8.831, 3.483], [8.75, 6.959, 6.828], [1.869, 0.792, 2.438], [2.317, 0.187, 8.376], [1.071, 0.074, 0.066]], "Si": [[5.201, 8.913, 3.135], [5.992, 4.503, 0.584], [3.934, 8.66, 5.225], [1.082, 9.201, 5.18], [7.982, 1.636, 3.202], [3.505, 3.775, 7.849], [2.085, 1.061, 0.856], [7.841, 0.497, 8.271], [0.69, 3.716, 0.367], [1.147, 6.068, 0.747], [4.829, 5.977, 6.082], [9.907, 2.487, 9.114], [7.142, 7.217, 6.768], [4.771, 10.612, 0.154], [2.37, 7.445, 3.127], [10.635, 7.776, 9.49], [0.964, 10.717, 9.24], [3.698, 2.794, 0.005], [4.425, 3.333, 5.234], [7.448, 8.315, 9.431], [7.356, 4.399, 5.017], [5.316, 6.112, 8.82], [8.403, 2.394, 0.321], [9.959, 3.801, 6.414], [0.363, 6.36, 4.486], [7.027, 7.223, 1.374], [9.803, 0.826, 5.644], [0.746, 4.893, 8.56], [9.849, 7.508, 1.657], [10.346, 6.741, 6.751]], "Y": [[4.28, 7.747, 0.517], [6.906, 10.773, 5.545], [7.348, 10.187, 1.405], [6.378, 3.144, 7.843], [10.653, 10.735, 2.863], [1.729, 1.579, 6.715], [4.218, 0.785, 3.031], [2.93, 8.739, 8.124], [8.345, 7.536, 4.215], [2.86, 4.561, 2.76], [9.133, 4.644, 2.28]]}}, "run_times": ["melt and quench on the learned potential PET-MAD-S 1.6 (with VASP's single points, to correct its pressure), 6 runs (97 to 102 atoms): 3,203 to 11,152 s each on 4 vCPUs (AMD EPYC, Intel Xeon).", "r²SCAN+rVV10 relaxation in VASP, 6 runs (97 to 102 atoms): 232 to 563 s each on 16 vCPUs (AMD EPYC).", "r²SCAN response to a field in VASP, 4 runs (100 to 102 atoms): 969 to 1,523 s each on 16 vCPUs (AMD EPYC, Intel Xeon).", "r²SCAN+rVV10 force constants in VASP, 4 runs (100 to 102 atoms): 413 to 600 s each on 16 vCPUs (AMD EPYC, Intel Xeon).", "r²SCAN+rVV10 elastic constants in VASP, 6 runs (97 to 102 atoms): 620 to 1,232 s each on 16 vCPUs (AMD EPYC, Intel Xeon).", "HSE06 levels in VASP, 4 runs (100 to 102 atoms): 132 to 202 s each on 16 vCPUs (AMD EPYC, Intel Xeon).", "r²SCAN optical spectrum in VASP, 4 runs (100 to 102 atoms): 484 to 767 s each on 16 vCPUs (AMD EPYC, Intel Xeon)."]}